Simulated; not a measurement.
{"formula": "La2Ir3ZnSb4", "space_group": "P-4m2", "property": "orbital make-up of the electronic states", "method": {"name": "r²SCAN, with Löwdin's projections of the states", "program": "our DFT code", "known_error": "In our tests on 61 crystals, our DFT code and VASP agreed within 0.05 eV on a centre and 1 point on a share nine times in ten, but another choice of orbitals often changes a share by 10 to 60% of itself, and typically moves a centre by 0.1 eV, or by 0.3 for an early metal's d and 0.7 for a metal's p."}, "notes": ["Our DFT code projects the states on free atoms' orbitals, made orthogonal by Löwdin's method, and our own script averages over energy, so counts and shares are approximate.", "A shell's centre is the mean energy of the middle 80% of its filled states, over all its element's atoms, and its marks are the means around their 10% and 90% points. Its count includes its share of the bonds, so a formally empty shell has one too.", "In our tests against measurement (in arXiv:1505.05245 and arXiv:2007.11150), r²SCAN put the d states of Zn and Cd 1.6 to 3.2 eV too high.", "Energies are from the Fermi level, and states are counted down to −12 eV, or −17 for La 5d, Zn 3d, Sb 5s and Sb 5p. A shell may have gaps between its marks, so its centre is a mean and needn't be a level. Weight in a distant band can pull a mark far out, and the centre too.", "Densities of states are of both spins, and are converged to about 5%, except beside narrow peaks and in dips. Those at the Fermi level are averaged over about 0.1 eV, so beside a steep edge they take in its tail.", "The rest of the states lies in shells that aren't named, such as most elements' outer s, or in no orbital, as between the atoms. Most metals' empty p shells aren't projected on, so their neighbours' counts and shares take in part of that weight.", "The d shell of La is wide enough to take in part of the neighbours' states, so its weight in the filled states and at the Fermi level can be too high.", "The f shell of La is empty in the free atom, so its count is mixed in from other states, and its weight in the filled states and at the Fermi level depends much on the projection.", "These states are calculated without spin–orbit coupling, which would split Ir 5d and Sb 5p."], "structure": {"cell": {"a": 4.612, "c": 10.467}, "sites": [["La", "2g", 0, 0.5, 0.248], ["Ir", "1a", 0, 0, 0], ["Ir", "2g", 0, 0.5, 0.6186], ["Zn", "1b", 0.5, 0.5, 0], ["Sb", "1c", 0.5, 0.5, 0.5], ["Sb", "1d", 0, 0, 0.5], ["Sb", "2g", 0, 0.5, 0.867]], "relaxed_in": "r²SCAN", "starting_structure": "a calculated one from the Alexandria database"}, "values": {"filled_shells": {"La 5d": {"electrons_per_atom": 2.2, "centre_eV": -2.59, "lower_mark_eV": -8.1, "upper_mark_eV": -0.4}, "La 4f": {"electrons_per_atom": 0.2, "centre_eV": -1.6, "lower_mark_eV": -4.9, "upper_mark_eV": -0.2}, "Ir 5d": {"electrons_per_atom": 8.3, "centre_eV": -2.83, "lower_mark_eV": -5.1, "upper_mark_eV": -1.1}, "Zn 3d": {"electrons_per_atom": 10.0, "centre_eV": -7.98, "lower_mark_eV": -8.1, "upper_mark_eV": -7.8}, "Sb 5s": {"electrons_per_atom": 1.5, "centre_eV": -10.37, "lower_mark_eV": -11.8, "upper_mark_eV": -5.1}, "Sb 5p": {"electrons_per_atom": 3.4, "centre_eV": -4.13, "lower_mark_eV": -6.6, "upper_mark_eV": -1.1}}, "states_at_the_fermi_level_per_eV_per_atom": 0.45, "mean_states_per_eV_per_atom_in_ranges_from_the_fermi_level": {"−1.5 to 0 eV": 0.62, "−0.3 to 0 eV": 0.43, "0 to 0.3 eV": 0.35, "0 to 1.5 eV": 0.33}, "shares_at_the_fermi_level_percent": {"Ir 5d": 27, "La 5d": 26, "Sb 5p": 23, "La 4f": 5, "Sb 5s": 4, "the rest": 14}, "states_at_the_fermi_level_per_eV_per_atom_of_its_element": {"La 5d": 0.58, "La 4f": 0.12, "Ir 5d": 0.41, "Zn 3d": 0.01, "Sb 5s": 0.046, "Sb 5p": 0.26}}, "ground_state": {"method": "r²SCAN", "program": "our DFT code", "energy_above_hull_meV_per_atom": 89, "magnetic_order": "none"}, "notes_on_the_results": {"notes": ["Within 1.5 eV of the Fermi level the density of states, per eV and atom and averaged over about 0.1 eV, is highest (0.82) at the lower end of that range. Within 1.5 eV of the Fermi level it is lowest (0.14) at +0.90 eV."]}, "run_times": {"this_property": ["Our DFT code, r²SCAN single point with density of states (10 atoms, 256 k-points, 1,372-point k-mesh for the density of states): 36 s on 16 vCPUs (AMD EPYC)."]}}